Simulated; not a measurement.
{"formula": "IrCu3", "space_group": "P4/nmm", "property": "Bader charges", "method": {"name": "r²SCAN, with Bader's analysis of the density", "program": "our DFT code", "known_error": "In our tests on over 100 crystals, our DFT code's and VASP's mean charges of an element differed by 0.01 e in the median, and by about 0.3 e at most, in perchlorates, where our DFT code's match a calculation with all the electrons."}, "notes": ["Sites are numbered by element in the order of the structure's list, and are given only where an element's atoms differ by 0.05 e or more.", "A Bader charge is not an oxidation state: in a salt it's usually smaller, and in an alloy it also counts how the atoms share the space.", "Our own script averages the atoms' charges, and gives any maximum of the density on a bond between two like atoms of a non-metal or metalloid to those atoms.", "Electrons between the atoms, as in an electride, count as an atom's unless the density has a maximum there.", "The values leave out spin–orbit coupling."], "structure": {"origin_choice": 2, "cell": {"a": 2.693, "c": 13.522}, "sites": [["Ir", "2c", 0.25, 0.25, 0.0674], ["Cu", "2c", 0.25, 0.25, 0.3227], ["Cu", "2c", 0.25, 0.25, 0.5595], ["Cu", "2c", 0.25, 0.25, 0.7962]], "relaxed_in": "r²SCAN", "starting_structure": "a calculated one from the Alexandria database"}, "values": {"mean_charges_e": {"Ir": -0.15, "Cu": 0.05}, "charges_of_unlike_sites_e": {"Cu1": 0.0, "Cu2": 0.01, "Cu3": 0.14}, "mean_basin_volumes_Å3": {"Ir": 14.9, "Cu": 11.4}}, "ground_state": {"method": "r²SCAN", "program": "our DFT code", "energy_above_hull_meV_per_atom": 36, "magnetic_order": "none"}, "run_times": {"this_property": ["Our DFT code, r²SCAN single point with Bader charges (8 atoms, 900 k-points): 47 s on 4 vCPUs (Intel Xeon)."]}}